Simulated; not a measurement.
{"material": "amorphous Ta₀.₆Hf₀.₄O₂.₃ on 4H-SiC", "family": "amorphous insulators on GaN and silicon carbide", "design": {"channel": "4H-SiC", "host": "Ta", "guest": "Hf", "share": 0.4, "nitrogen": 0}, "what": "one cell of amorphous Ta₀.₆Hf₀.₄O₂.₃", "formula": "Hf12Ta18O69", "method": "Quenched from the melt with the learned potential PET-MAD, which also gave the vibrations, and relaxed with its cell in r²SCAN (our DFT code). The gap with vibrations is from one snapshot, so its difference from the gap at rest is noisy. A gap is at Γ. It passes over one filled level for every 20 anions, and up to as many empty ones that are spread over fewer than ten atoms. The optical permittivity is from r²SCAN in VASP.", "check_against_measurements": {"summary": "Barriers for holes were compared with 18 photoemission values from three groups, mostly of simple oxides on GaN. A change of insulator within one group's values was 0.63 eV off, against 1.03 eV for predicting no change, but among the metal oxides alone it was hardly better than predicting no change. Barriers for electrons failed the same check (1.6 eV off, no better than no change), and oxynitrides, the interface's own dipole and the other properties are unchecked.", "properties": {"barrier for holes": {"bar": "missed, with an error in a change of 0.63 eV, where 0.5 was allowed and predicting no change gives 1.03", "least_change_taken_as_resolved": "0.65 eV"}}, "failed": {"barrier for electrons": "an error in a change of 1.63 eV, against a bar of 0.50 and 1.60 for predicting no change"}}, "known_limit": "Against 12 measured cases on GaN and SiC, ten of this method's conduction edges were within about 0.8 eV, as often high as low. MgO's was about 3 eV too low, and that of an oxide of Al and Ti 1.5 eV too high. So a change in the barrier for electrons between insulators was no better than predicting none.", "caveats": ["By our own rule, a cell is partly crystallised if its cations' strongest Bragg peak is over half a perfect crystal's. Glassy ones have 0.15 to 0.4 of it, and some lie between.", "The hybrid's gaps of these glasses can miss those of real films by about 2 eV either way. Silica's is 9.9 eV against a measured 8.9 (Afanas'ev and Stesmans, 2000), and MgO's barriers on GaN are 2.3 eV for holes and 0.1 for electrons, against a measured 1.2 and 2.8 (Supardan and colleagues, 2019)."], "quench_ps": 13.8, "partly_crystallised": false, "density_g_cm3": 7.54, "optical_permittivity_zz": 4.022, "gap_ev": {"r2scan": 3.964, "hse06": 5.011, "dielectric_dependent_pbe0": 5.767, "dielectric_dependent_pbe0_with_vibrations": 5.575}, "cations": {"Hf": {"anions_around": 6.0, "median_bond_angstrom": 2.105}, "Ta": {"anions_around": 5.778, "median_bond_angstrom": 1.976}}, "largest_force_left_ev_angstrom": 0.039, "structure_from_learned_potential": {"lattice_angstrom": [[11.305, 0.0, 0.0], [0.0, 11.305, 0.0], [0.0, 0.0, 11.305]], "sites_fractional": [["O", 0.0083, 0.5497, 0.6259], ["O", 0.4676, 0.393, 0.1887], ["O", 0.9019, 0.9089, 0.5715], ["Hf", 0.3791, 0.507, 0.2868], ["Hf", 0.6664, 0.6369, 0.3532], ["O", 0.1342, 0.5686, 0.0248], ["Ta", 0.0373, 0.4173, 0.2615], ["Hf", 0.6284, 0.1147, 0.3398], ["O", 0.5253, 0.1632, 0.1938], ["O", 0.2764, 0.2185, 0.1612], ["Ta", 0.8923, 0.0083, 0.9634], ["O", 0.9914, 0.7539, 0.7476], ["O", 0.7198, 0.7684, 0.9543], ["Hf", 0.888, 0.5021, 0.5033], ["O", 0.5224, 0.3, 0.9412], ["O", 0.2232, 0.1975, 0.4207], ["O", 0.3308, 0.6546, 0.1864], ["O", 0.2569, 0.5795, 0.5796], ["O", 0.5627, 0.0648, 0.8173], ["O", 0.6613, 0.2833, 0.7384], ["Ta", 0.1014, 0.2465, 0.5395], ["Ta", 0.2055, 0.0911, 0.8037], ["O", 0.6147, 0.2478, 0.4467], ["O", 0.8645, 0.1373, 0.8655], ["O", 0.018, 0.2429, 0.2548], ["O", 0.832, 0.6664, 0.4712], ["O", 0.948, 0.9186, 0.3304], ["O", 0.7994, 0.749, 0.2535], ["Ta", 0.471, 0.0095, 0.1255], ["O", 0.5252, 0.5177, 0.6092], ["Ta", 0.5111, 0.218, 0.798], ["O", 0.0139, 0.3599, 0.4442], ["Hf", 0.6029, 0.8843, 0.8562], ["O", 0.5142, 0.7452, 0.8085], ["Hf", 0.6326, 0.3705, 0.5654], ["Ta", 0.1197, 0.1843, 0.1125], ["Ta", 0.355, 0.4333, 0.5991], ["O", 0.7992, 0.1245, 0.2953], ["O", 0.8633, 0.3655, 0.8791], ["Ta", 0.7627, 0.9725, 0.6228], ["O", 0.9937, 0.2543, 0.6735], ["O", 0.7357, 0.6798, 0.7183], ["Ta", 0.2738, 0.0542, 0.3532], ["Ta", 0.841, 0.7317, 0.8326], ["Hf", 0.0782, 0.941, 0.5808], ["Ta", 0.126, 0.6641, 0.6325], ["O", 0.0837, 0.3412, 0.0786], ["O", 0.7836, 0.914, 0.794], ["O", 0.7934, 0.1264, 0.6457], ["O", 0.9687, 0.0762, 0.0987], ["O", 0.6219, 0.758, 0.4727], ["O", 0.5, 0.5868, 0.3719], ["O", 0.8077, 0.3852, 0.6195], ["O", 0.7561, 0.9763, 0.0378], ["O", 0.1324, 0.0582, 0.2439], ["O", 0.6742, 0.998, 0.4751], ["Ta", 0.1869, 0.6926, 0.1222], ["Hf", 0.5564, 0.6904, 0.6498], ["O", 0.3396, 0.9661, 0.2103], ["O", 0.4402, 0.0386, 0.4098], ["Ta", 0.2359, 0.4984, 0.8875], ["O", 0.1848, 0.8302, 0.6762], ["O", 0.715, 0.4769, 0.4339], ["O", 0.1356, 0.1457, 0.9472], ["O", 0.2083, 0.9469, 0.4503], ["O", 0.2145, 0.3401, 0.6165], ["O", 0.3634, 0.4112, 0.438], ["O", 0.4218, 0.7827, 0.579], ["O", 0.2656, 0.9485, 0.8482], ["O", 0.9777, 0.5519, 0.3515], ["O", 0.1061, 0.4159, 0.8498], ["O", 0.0089, 0.1028, 0.4666], ["O", 0.6038, 0.8966, 0.6597], ["O", 0.9243, 0.4707, 0.149], ["O", 0.3167, 0.3995, 0.0011], ["O", 0.4114, 0.1144, 0.0115], ["O", 0.1939, 0.8074, 0.0037], ["Hf", 0.9727, 0.4584, 0.9789], ["Ta", 0.4163, 0.2836, 0.077], ["O", 0.17, 0.0998, 0.6341], ["O", 0.0776, 0.7335, 0.2313], ["O", 0.3403, 0.1872, 0.7936], ["O", 0.3495, 0.4784, 0.7727], ["Ta", 0.843, 0.2658, 0.7493], ["O", 0.6006, 0.948, 0.2344], ["Ta", 0.9576, 0.0771, 0.3064], ["Hf", 0.5159, 0.8965, 0.4961], ["O", 0.0686, 0.7591, 0.5017], ["Hf", 0.6824, 0.813, 0.1321], ["O", 0.1896, 0.4731, 0.2586], ["O", 0.9696, 0.8546, 0.9435], ["O", 0.8983, 0.6057, 0.9194], ["O", 0.0553, 0.982, 0.7775], ["Hf", 0.9474, 0.7403, 0.3566], ["O", 0.4669, 0.3014, 0.6428], ["O", 0.6005, 0.6778, 0.1889], ["O", 0.1832, 0.6577, 0.8127], ["Ta", 0.1244, 0.8315, 0.8464], ["O", 0.5278, 0.8892, 0.0219]]}, "structure_after_r2scan": {"lattice_angstrom": [[11.202, 0.091, -0.347], [0.091, 11.523, 0.237], [-0.347, 0.237, 11.111]], "sites_fractional": [["O", 0.0231, 0.5566, 0.6327], ["O", 0.4799, 0.3641, 0.2051], ["O", 0.9075, 0.9159, 0.5885], ["Hf", 0.3942, 0.4945, 0.2797], ["Hf", 0.6829, 0.6311, 0.348], ["O", 0.1244, 0.567, 0.0151], ["Ta", 0.0377, 0.4186, 0.2627], ["Hf", 0.6299, 0.1377, 0.3446], ["O", 0.5387, 0.1451, 0.1766], ["O", 0.2833, 0.2124, 0.1852], ["Ta", 0.8893, 0.0005, 0.9648], ["O", 0.9909, 0.7388, 0.7703], ["O", 0.7017, 0.7686, 0.946], ["Hf", 0.9033, 0.4971, 0.5089], ["O", 0.516, 0.286, 0.9411], ["O", 0.2249, 0.1983, 0.4368], ["O", 0.3465, 0.6442, 0.1802], ["O", 0.2639, 0.5947, 0.5919], ["O", 0.5572, 0.0667, 0.803], ["O", 0.6599, 0.287, 0.7374], ["Ta", 0.1022, 0.2404, 0.5508], ["Ta", 0.2073, 0.0867, 0.8197], ["O", 0.6217, 0.2648, 0.4471], ["O", 0.8385, 0.1307, 0.8714], ["O", 0.0136, 0.2441, 0.2543], ["O", 0.8474, 0.6607, 0.4682], ["O", 0.9704, 0.9234, 0.3522], ["O", 0.8042, 0.7605, 0.2493], ["Ta", 0.4618, 0.0008, 0.1223], ["O", 0.5195, 0.525, 0.6109], ["Ta", 0.5067, 0.2196, 0.7884], ["O", 0.0133, 0.3568, 0.4458], ["Hf", 0.5887, 0.886, 0.8357], ["O", 0.4938, 0.7584, 0.7805], ["Hf", 0.633, 0.3866, 0.5653], ["Ta", 0.1221, 0.1904, 0.1161], ["Ta", 0.3488, 0.4433, 0.6018], ["O", 0.7958, 0.1276, 0.2821], ["O", 0.8748, 0.3464, 0.8872], ["Ta", 0.7625, 0.977, 0.6223], ["O", 0.9913, 0.2499, 0.6789], ["O", 0.7252, 0.6961, 0.7116], ["Ta", 0.2841, 0.074, 0.3508], ["Ta", 0.8315, 0.7297, 0.8391], ["Hf", 0.078, 0.941, 0.5397], ["Ta", 0.1318, 0.6747, 0.647], ["O", 0.0914, 0.3495, 0.0902], ["O", 0.7759, 0.9188, 0.7965], ["O", 0.7868, 0.1302, 0.64], ["O", 0.9726, 0.0797, 0.0965], ["O", 0.6338, 0.7496, 0.4595], ["O", 0.5226, 0.56, 0.3687], ["O", 0.8092, 0.3966, 0.6331], ["O", 0.7657, 0.9615, 0.0555], ["O", 0.1338, 0.0645, 0.2482], ["O", 0.6863, 0.0028, 0.457], ["Ta", 0.1866, 0.6654, 0.1365], ["Hf", 0.5454, 0.7017, 0.6273], ["O", 0.3375, 0.9649, 0.2155], ["O", 0.4581, 0.0654, 0.3958], ["Ta", 0.2365, 0.4969, 0.8893], ["O", 0.1518, 0.8473, 0.6894], ["O", 0.7322, 0.4741, 0.433], ["O", 0.1496, 0.1691, 0.9533], ["O", 0.2325, 0.9607, 0.4512], ["O", 0.2114, 0.3445, 0.6173], ["O", 0.3436, 0.4285, 0.4355], ["O", 0.4249, 0.7936, 0.522], ["O", 0.2641, 0.9422, 0.862], ["O", 0.9826, 0.5509, 0.3494], ["O", 0.1038, 0.42, 0.8474], ["O", 0.0075, 0.1104, 0.46], ["O", 0.6022, 0.9002, 0.6331], ["O", 0.9188, 0.4663, 0.1473], ["O", 0.3195, 0.4, 0.0184], ["O", 0.3844, 0.1135, 0.0145], ["O", 0.1842, 0.7893, 0.017], ["Hf", 0.9728, 0.4569, 0.975], ["Ta", 0.4194, 0.273, 0.0799], ["O", 0.1483, 0.0849, 0.6506], ["O", 0.0887, 0.732, 0.2398], ["O", 0.3378, 0.1802, 0.7826], ["O", 0.3492, 0.458, 0.7819], ["Ta", 0.8407, 0.26, 0.7515], ["O", 0.5788, 0.9145, 0.246], ["Ta", 0.9553, 0.0813, 0.2956], ["Hf", 0.5328, 0.8948, 0.4404], ["O", 0.078, 0.7636, 0.4996], ["Hf", 0.6726, 0.8082, 0.1233], ["O", 0.1838, 0.4977, 0.2436], ["O", 0.9484, 0.8347, 0.9548], ["O", 0.8676, 0.5902, 0.919], ["O", 0.0456, 0.9952, 0.8533], ["Hf", 0.9558, 0.7398, 0.3519], ["O", 0.4636, 0.3086, 0.6322], ["O", 0.6138, 0.6611, 0.1776], ["O", 0.2054, 0.6559, 0.8165], ["Ta", 0.107, 0.8367, 0.8651], ["O", 0.5224, 0.8977, 0.009]]}, "run_times": ["r²SCAN and HSE06 on the channel's crystal in our DFT code (8 atoms): 8 s on 16 vCPUs (Intel Xeon).", "melt, quench and vibrations of the glass with PET-MAD, 6 runs (99 atoms): 2,014 to 2,420 s each on 4 vCPUs (AMD EPYC).", "r²SCAN relaxation of the glass in our DFT code, 6 runs (99 atoms): 110 to 450 s each on 16 vCPUs (AMD EPYC, Intel Xeon).", "levels of the glass in our DFT code, once with HSE06 and twice with dielectric-dependent PBE0, 6 runs (99 atoms): 310 to 580 s each on 16 vCPUs (AMD EPYC, Intel Xeon).", "melt and quench of the insulator on the channel with PET-MAD, 10 runs (279 atoms): 1,137 to 3,322 s each on 16 vCPUs (AMD EPYC, Intel Xeon).", "r²SCAN relaxation of the stack in our DFT code, 10 runs (375 atoms): 276 to 710 s each on 16 vCPUs (AMD EPYC, Intel Xeon)."]}